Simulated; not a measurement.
{"formula": "RbLiSeF6", "space_group": "P312", "property": "refractive index and optical absorption", "method": {"name": "r²SCAN by independent particles, moved to HSE06's gap, without excitons, local fields, phonons or spin–orbit coupling", "program": "dft", "known_error": "In our tests on 54 crystals with direct gaps over 1.2 eV, it missed the refractive index measured below the gap by 3% on average, while Abbe numbers were about a quarter too high, and absorption near the edge was often only half the measured."}, "notes": ["The onsets rest on HSE06's gap, which is too narrow in such halides, and leave out excitons, which lower a real edge and so take back part of that error. In our tests on five, that gap lay from 1.5 eV under the measured edge of absorption to 0.3 above it.", "The remaining notes are on the crystal's structure and ground state.", "The gap of a halide in r²SCAN is typically 25 to 35% too narrow, by our tests."], "structure": {"cell": {"a": 5.294, "c": 6.139}, "sites": [["Rb", "1a", 0, 0, 0], ["Li", "1d", "1/3", "2/3", 0.5], ["Se", "1f", "2/3", "1/3", 0.5], ["F", "6l", 0.3843, 0.013, 0.6799]], "relaxed_in": "r²SCAN", "starting_structure": "a calculated one from the Alexandria database"}, "values": {"refractive_index_at_long_wavelengths": 1.56, "electronic_permittivity": 2.44, "refractive_index_at_589_nm": 1.59, "refractive_index_at_589_nm_by_polarisation": {"across c": 1.59, "along c": 1.58}, "birefringence_at_long_wavelengths": 0.006, "birefringence_at_589_nm": 0.006, "abbe_number": 31, "onset_of_direct_absorption_at_1_per_μm_eV": 5.83, "onset_above_band_gap_eV": 0.16, "onset_of_direct_absorption_at_10_per_μm_eV": 5.93, "direct_absorption_at_589_nm_per_μm": 0, "efficiency_of_an_ideal_solar_cell_0.5_μm_thick_by_direct_absorption_percent": 0.0}, "ground_state": {"method": "r²SCAN", "program": "dft", "energy_above_hull_meV_per_atom": 100, "magnetic_order": "none"}, "notes_on_the_results": {"notes": ["Every transition is moved up by 0.97 eV, which makes the least direct gap 5.83 eV, as in HSE06. The band gap in HSE06 is 5.66 eV, and without phonons nothing is absorbed between the two.", "The transition across r²SCAN's least direct gap, at A, is allowed: its Kane energy 2|p|²/m is 1.38 eV, as a mean over polarisations (0.00 across c and 4.2 along c).", "Some polarisation reaches 1 per μm at 5.83 eV, and at 5.91 eV all of them do, a spread of 0.08 eV. By axis, it is first reached at 5.91 eV across c and 5.83 eV along c.", "Up to 13 eV, the mean ε₂, smoothed by 0.1 eV, has peaks of 8.3 at 6.2 eV, 2.4 at 8.6 eV, 7.2 at 9.8 eV and 0.46 at 12.5 eV."]}, "run_times": {"this_property": ["HSE06 single point with band energies (9 atoms, 48 k-points, bands at 4 k-points): 22 s on 16 vCPUs (Intel Xeon).", "r²SCAN single point with independent-particle optics (9 atoms, 150 k-points, 75-point k-mesh for the optics, 66 bands, k·p interpolation between the k-points): 39 s on 4 vCPUs (Intel Xeon).", "r²SCAN single point with independent-particle optics (9 atoms, 150 k-points, 1 k-point for the optics, 20 empty bands): 15 s on 4 vCPUs (Intel Xeon).", "Together these used 9.5 vCPU-minutes."]}}